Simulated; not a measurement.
{"formula": "Ba3CdNb2O9", "space_group": "P-3m1", "property": "effective masses", "method": {"name": "r²SCAN without spin–orbit coupling or phonons, as the bare bands' conductivity masses, averaged over each edge's carriers at 300 K", "program": "The DFT code and BoltzTraP2 26.3.1", "known_error": "In our tests against HSE06 with spin–orbit coupling, r²SCAN's mean masses were 8% off for the electrons of 12 semiconductors and 13% off for the holes of nine, which were mostly too light."}, "notes": ["A carrier's mass is the harmonic mean over directions.", "The distance to the next band is the least at one k-point, among the states within 0.1 eV of the edge.", "The remaining notes are on the crystal's structure and ground state.", "In a wide-gap oxide of Ti, V, Nb, Ta, Mo or W, the gap in r²SCAN is typically 0 to 15% below the measured edge of absorption, by our tests."], "values": {"electron_mass_mₑ": 1.5, "electron_masses_by_direction_mₑ": {"in the ab plane": 1.2, "along c": 3.5}, "electron_density_of_states_mass_mₑ": 1.6, "effective_density_of_conduction_states_at_300_K_per_cm3": 5.3e+19, "conduction_bottom_at": "Γ", "distance_to_the_next_conduction_band_eV": 0.12, "hole_mass_mₑ": 1.4, "hole_masses_by_direction_mₑ": {"in the ab plane": 1.4, "along c": 1.5}, "hole_density_of_states_mass_mₑ": 6.3, "effective_density_of_valence_states_at_300_K_per_cm3": 3.9e+20, "valence_top_at": "A", "distance_to_the_next_valence_band_eV": 0.0}, "structure": {"cell": {"a": 5.891, "c": 7.273}, "sites": [["Ba", "1a", 0, 0, 0], ["Ba", "2d", "1/3", "2/3", 0.3323], ["Cd", "1b", 0, 0, 0.5], ["Nb", "2d", "1/3", "2/3", 0.8299], ["O", "3e", 0.5, 0, 0], ["O", "6i", 0.1766, 0.8234, 0.6859]], "relaxed_in": "r²SCAN", "starting_structure": "a calculated one from the Materials Project"}, "ground_state": {"method": "r²SCAN", "program": "dft", "energy_above_hull_meV_per_atom": 0, "magnetic_order": "none"}, "notes_on_the_results": {"notes": ["Two bands meet at the valence top, to within 5 meV."]}, "run_times": {"this_property": ["r²SCAN single point with band energies (15 atoms, 4×4×4 k-mesh, bands at 38 k-points): 13 s on 4 vCPUs (Intel Xeon).", "r²SCAN single point with band energies, 5 runs (15 atoms, 4×4×4 k-mesh): from 12 s (bands at 229 k-points) to 15 s (bands at 320 k-points) on 16 vCPUs (Intel Xeon), summing to 64 s.", "BoltzTraP2, band interpolation and Boltzmann transport (15 atoms, 9 bands, 724 irreducible k-points): 20 s on 4 vCPUs (AMD EPYC).", "Together these used 19 vCPU-minutes."]}}